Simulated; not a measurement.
{"formula": "BiMgMnO6", "space_group": "P-1", "property": "phonon spectrum", "method": {"name": "harmonic phonons by finite displacements in r²SCAN", "program": "The DFT code for the forces and phonopy 4.13 for the interpolation, with our own scripts for the force constants and sums", "known_error": "In our tests of r²SCAN on magnetic insulators, mostly with a U, the highest optical frequency at Γ, without any longitudinal shift, was typically 1% from the measured one and at worst 35% (17 crystals), and the entropy, which lacks the spins' part, up to 22% too low (4)."}, "notes": ["The force constants are from frozen waves at 8 distinct wavevectors, on a superlattice that is at least 10 Å across. The softest waves were calculated again with more k-points.", "The sums over the modes are given whether or not the crystal survives to each temperature, and leave out anharmonicity, thermal expansion and the spins' part.", "The forces are those of its calculated ferrimagnetic order at 0 K.", "An instability between the calculated wavevectors could be missed, as could a weak one to a uniform strain.", "The Debye temperature is that of a Debye spectrum with the same mean frequency, and can lie far from the usual one, which rests on the sound waves.", "The dispersion's lines are in the reciprocal axes of the conventional cell, and run from Γ up to the wave that doubles the primitive cell. A point with * is interpolated, which is least sure for the lowest branches, and can make a real mode imaginary. Without the LO–TO splitting, its longitudinal modes may be too low at ζ = 0, and any interpolated point is less sure. Only the lowest and the highest modes are listed, and … stands for the rest.", "Wavevectors q are in the reciprocal axes of the conventional cell.", "The vibrations are calculated without spin–orbit coupling, which can shift them with such heavy atoms.", "The remaining notes are on the crystal's structure and ground state.", "r²SCAN can choose the wrong magnetic order, or give one to a crystal that really has none."], "caution": "Some of these results are doubtful; see the notes after them.", "structure": {"cell": {"a": 5.194, "b": 9.063, "c": 9.821, "alpha": 65.13, "beta": 75.72, "gamma": 89.09}, "sites": [["Bi", "2i", 0.1127, 0.4565, 0.7543], ["Bi", "2i", 0.3759, 0.0381, 0.2532], ["Mg", "1a", 0, 0, 0], ["Mg", "1e", 0.5, 0.5, 0], ["Mg", "2i", 0.251, 0.2502, 0.5015], ["Mn", "2i", 0.1382, 0.789, 0.7493], ["Mn", "2i", 0.3726, 0.7112, 0.2508], ["O", "2i", 0.0139, 0.6978, 0.6369], ["O", "2i", 0.0151, 0.6535, 0.37], ["O", "2i", 0.0363, 0.9998, 0.6207], ["O", "2i", 0.2143, 0.8918, 0.8646], ["O", "2i", 0.2275, 0.5831, 0.8687], ["O", "2i", 0.23, 0.2674, 0.1237], ["O", "2i", 0.267, 0.235, 0.8789], ["O", "2i", 0.2785, 0.9163, 0.1303], ["O", "2i", 0.2907, 0.6129, 0.1307], ["O", "2i", 0.4685, 0.8004, 0.3724], ["O", "2i", 0.4735, 0.5026, 0.3807], ["O", "2i", 0.4894, 0.8458, 0.6296]], "relaxed_in": "r²SCAN", "starting_structure": "a calculated one from the Alexandria database"}, "values": {"has_imaginary_modes": false, "highest_frequency_cm-1": 663, "optical_frequencies_at_gamma_cm-1": [56, 68, 75, 85, 85, 86, 92, 101, 118, 121, 128, 144, 147, 152, 154, 174, 177, 188, 195, 196, 201, 210, 212, 225, 230, 232, 239, 241, 245, 253, 258, 259, 260, 267, 272, 283, 290, 295, 297, 300, 302, 316, 321, 322, 322, 331, 333, 336, 343, 343, 352, 352, 354, 365, 372, 381, 390, 407, 415, 424, 427, 434, 437, 438, 443, 449, 456, 456, 457, 470, 477, 480, 483, 486, 489, 493, 500, 507, 509, 512, 515, 519, 533, 536, 544, 546, 551, 558, 563, 567, 570, 576, 577, 593, 605, 608, 611, 623, 632, 637, 638, 640, 647, 661, 663], "frequencies_at_zone_boundary_cm-1": {"q = (1/2, 1/2, 0)": [31, 61, 69, 82, 83, 86, 87, 88, 110, 123, 123, 128, 130, 135, 144, 144, 153, 162, 177, 188, 189, 198, 201, 205, 208, 217, 221, 233, 235, 237, 243, 251, 252, 254, 255, 257, 260, 263, 269, 274, 278, 282, 286, 295, 308, 309, 316, 320, 328, 330, 336, 336, 338, 352, 354, 361, 366, 377, 384, 388, 418, 418, 429, 430, 438, 443, 447, 451, 454, 454, 459, 464, 477, 480, 486, 489, 492, 497, 498, 502, 504, 504, 508, 510, 517, 518, 536, 548, 553, 557, 558, 567, 570, 571, 573, 579, 605, 609, 610, 625, 626, 629, 634, 637, 645, 653, 656, 660], "q = (1/2, 1/2, 1/2)": [36, 52, 64, 71, 82, 87, 88, 90, 115, 119, 120, 130, 139, 141, 142, 143, 151, 151, 178, 191, 198, 202, 204, 207, 208, 208, 217, 222, 230, 237, 242, 243, 247, 252, 256, 261, 264, 266, 267, 269, 277, 282, 290, 294, 303, 311, 323, 326, 329, 338, 339, 340, 346, 349, 358, 361, 362, 380, 381, 389, 411, 428, 432, 438, 439, 440, 446, 450, 451, 456, 457, 459, 465, 481, 490, 493, 494, 496, 497, 498, 500, 507, 510, 510, 518, 518, 539, 541, 555, 560, 566, 572, 576, 580, 582, 591, 594, 598, 598, 605, 623, 635, 641, 645, 647, 648, 655, 660], "q = (1/2, 0, 0)": [41, 55, 72, 75, 83, 85, 89, 91, 113, 115, 126, 129, 132, 134, 142, 144, 166, 175, 177, 179, 193, 199, 202, 204, 210, 214, 218, 223, 226, 236, 239, 244, 250, 252, 257, 261, 261, 264, 267, 270, 275, 280, 291, 291, 312, 315, 317, 319, 327, 330, 342, 343, 349, 352, 354, 354, 357, 373, 386, 393, 415, 427, 430, 433, 435, 439, 446, 449, 453, 455, 460, 465, 471, 478, 486, 489, 490, 495, 497, 501, 503, 505, 508, 515, 524, 525, 534, 538, 550, 555, 564, 567, 567, 572, 575, 577, 606, 607, 614, 618, 629, 630, 635, 638, 645, 652, 657, 661], "q = (1/2, 0, 1/2)": [43, 56, 65, 67, 82, 87, 89, 91, 112, 119, 122, 125, 127, 129, 140, 150, 161, 167, 176, 183, 190, 195, 197, 202, 208, 210, 215, 224, 238, 241, 243, 243, 251, 253, 259, 259, 265, 267, 269, 276, 281, 283, 284, 287, 301, 317, 324, 326, 327, 328, 337, 350, 351, 351, 354, 359, 362, 367, 379, 390, 416, 430, 431, 435, 441, 443, 449, 451, 451, 454, 457, 463, 475, 482, 486, 487, 494, 496, 500, 501, 503, 505, 507, 517, 519, 524, 530, 530, 555, 561, 567, 569, 579, 582, 589, 591, 595, 595, 599, 600, 628, 629, 642, 646, 647, 648, 655, 659], "q = (0, 1/2, 0)": [50, 52, 62, 64, 67, 67, 82, 89, 96, 103, 106, 108, 110, 130, 133, 140, 159, 165, 171, 177, 186, 193, 196, 197, 204, 212, 216, 222, 232, 240, 246, 250, 253, 254, 261, 271, 277, 282, 282, 289, 291, 292, 297, 307, 316, 318, 327, 328, 334, 336, 340, 341, 348, 352, 355, 358, 369, 372, 383, 384, 405, 420, 423, 423, 436, 439, 443, 445, 451, 458, 463, 464, 469, 471, 479, 480, 489, 490, 492, 495, 511, 512, 517, 520, 536, 536, 543, 548, 550, 555, 561, 562, 570, 573, 575, 579, 601, 602, 610, 612, 626, 628, 638, 638, 642, 647, 662, 663], "q = (0, 0, 1/2)": [51, 55, 57, 60, 62, 66, 72, 74, 87, 90, 117, 128, 133, 134, 134, 142, 155, 159, 178, 187, 191, 195, 196, 206, 214, 216, 221, 223, 228, 242, 248, 250, 252, 256, 258, 268, 274, 275, 278, 282, 287, 291, 309, 321, 324, 326, 327, 331, 335, 340, 342, 344, 347, 349, 350, 357, 359, 367, 374, 389, 404, 426, 428, 429, 430, 442, 443, 446, 449, 456, 461, 469, 470, 478, 479, 481, 482, 487, 495, 498, 510, 511, 511, 512, 526, 529, 542, 543, 548, 550, 558, 563, 567, 573, 576, 591, 594, 600, 606, 607, 626, 628, 629, 639, 649, 652, 661, 661], "q = (0, 1/2, 1/2)": [52, 54, 64, 66, 68, 69, 81, 82, 92, 105, 105, 107, 117, 129, 149, 150, 154, 164, 169, 174, 181, 184, 201, 206, 214, 216, 224, 227, 234, 237, 240, 255, 256, 260, 261, 269, 270, 274, 281, 283, 294, 302, 312, 312, 319, 325, 325, 327, 335, 338, 339, 342, 344, 345, 349, 361, 368, 371, 378, 382, 407, 423, 425, 428, 434, 436, 438, 442, 452, 456, 459, 460, 472, 474, 481, 483, 487, 488, 494, 498, 511, 513, 515, 518, 533, 534, 537, 540, 551, 553, 558, 562, 567, 572, 575, 583, 598, 600, 602, 609, 627, 627, 632, 638, 650, 651, 661, 661]}, "dispersion_cm-1": {"(ζ, 0, 0)": {"ζ = 0": [0, 0, 0, 56, 68, 75, 85, 85, 86, 92, 101, 118, 121, 128, 144, 147, 152, "…", 638, 640, 647, 661, 663], "ζ = 1/4*": [43, 48, 53, 68, 72, 80, 86, 90, 97, 98, 113, 122, 126, 131, 141, "…", 640, 644, 649, 660, 663], "ζ = 1/2": [41, 55, 72, 75, 83, 85, 89, 91, 113, 115, 126, 129, 132, 134, 142, "…", 638, 645, 652, 657, 661]}, "(0, ζ, 0)": {"ζ = 0": [0, 0, 0, 56, 68, 75, 85, 85, 86, 92, 101, 118, 121, 128, 144, 147, 152, "…", 638, 640, 647, 661, 663], "ζ = 1/4*": [29, 35, 54, 61, 66, 74, 80, 84, 90, 91, 105, 110, 122, 129, 141, "…", 638, 641, 648, 661, 663], "ζ = 1/2": [50, 52, 62, 64, 67, 67, 82, 89, 96, 103, 106, 108, 110, 130, 133, "…", 638, 642, 647, 662, 663]}, "(0, 0, ζ)": {"ζ = 0": [0, 0, 0, 56, 68, 75, 85, 85, 86, 92, 101, 118, 121, 128, 144, 147, 152, "…", 638, 640, 647, 661, 663], "ζ = 1/4*": [30, 33, 43, 56, 65, 73, 78, 83, 86, 91, 117, 118, 125, 130, 144, "…", 642, 645, 648, 661, 663], "ζ = 1/2": [51, 55, 57, 60, 62, 66, 72, 74, 87, 90, 117, 128, 133, 134, 135, "…", 639, 649, 652, 661, 661]}}, "density_of_states": {"bin_width_cm-1": 40, "percent_of_modes": [0, 5, 5, 5, 5, 7, 9, 6, 9, 4, 5, 8, 9, 6, 6, 5, 4]}, "mean_frequency_cm-1": 362, "mean_frequency_by_element_cm-1": {"Bi": 134, "Mg": 268, "Mn": 318, "O": 423}, "debye_temperature_of_the_mean_frequency_K": 695, "widest_gap_cm-1": 0, "zero_point_energy_meV_per_atom": 67.3, "vibrational_free_energy_meV_per_atom": {"50 K": 67, "100 K": 66, "200 K": 57, "298 K": 42, "600 K": -41, "1000 K": -207}, "vibrational_entropy_J_per_K_mol_atoms": {"50 K": 1.3, "100 K": 4.4, "200 K": 11.8, "298 K": 18.5, "600 K": 33.5, "1000 K": 45.7}, "isochoric_heat_capacity_J_per_K_mol_atoms": {"50 K": 2.5, "100 K": 6.9, "200 K": 14.7, "298 K": 19.0, "600 K": 23.1, "1000 K": 24.3}, "isochoric_specific_heat_at_298_K_J_per_g_K": 0.445, "mean_on_site_force_constant_N_per_m": {"Bi": 383, "Mg": 115, "Mn": 403, "O": 191}, "rms_displacement_along_one_axis_at_298_K_Å": {"Bi": 0.077, "Mg": 0.092, "Mn": 0.067, "O": 0.087}, "rms_displacement_along_one_axis_at_0_K_Å": {"Bi": 0.03, "Mg": 0.055, "Mn": 0.037, "O": 0.056}, "rms_displacement_by_axis_at_298_K_Å": {"Bi": {"a": 0.062, "b": 0.066, "c": 0.087}, "Mg": {"a": 0.084, "b": 0.1, "c": 0.075}, "Mn": {"a": 0.061, "b": 0.065, "c": 0.069}, "O": {"a": 0.08, "b": 0.084, "c": 0.092}}}, "ground_state": {"method": "r²SCAN", "program": "dft", "energy_above_hull_meV_per_atom": 193, "magnetic_order": "ferrimagnetic"}, "notes_on_the_results": {"notes": ["With so small a gap the electrons are smeared by 0.15 eV, as a metal's are, which can put some of them across it.", "The band gap in r²SCAN is too small for Born charges, so the LO–TO splitting is left out near Γ, and the top of each band of modes may be too low. So may the highest frequency, and any gap between the bands may be too wide or not be real.", "The zone's boundary is listed only where a wave doubles the cell. The softest mode there has 84% of its kinetic energy on Bi and 10% on O. Bi moves furthest.", "The spectrum has no gap wider than 6 cm⁻¹.", "The remaining notes are on the crystal's structure and ground state.", "The crystal's relaxation began in space group P-31c with 18 atoms in the primitive cell, and didn't keep that symmetry.", "Against the structure on which the magnetic orders were first compared, the lowest one's relaxation strains the crystal by up to 3.4% and shifts atoms by up to 0.14 Å.", "The ground state's band edges weren't searched for again with spin–orbit coupling, so its gap with that may be too wide.", "Without a U, the gap in r²SCAN of a compound with moments on an open d shell can be several times too narrow."]}, "run_times": {"this_property": ["r²SCAN single point, 560 runs (spin-polarised): from 54 s (36 atoms, 128 k-points) to 23 min (72 atoms, 144 k-points) on 16 vCPUs, summing to 58 h.", "phonopy, phonon spectrum and thermal properties from given force constants (36 atoms): 7 s on 4 vCPUs (Intel Xeon).", "phonopy, phonon density of states from given force constants (36 atoms): 4 s on 4 vCPUs (Intel Xeon).", "phonopy, phonon dispersion from given force constants (36 atoms): 1 s on 4 vCPUs (Intel Xeon).", "Together these used 924 vCPU-hours."]}}